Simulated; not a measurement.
{"material": "amorphous Nb₀.₇Si₀.₃O₂.₃₅ on InAlAs₂", "family": "amorphous insulators on silicon, germanium and other cubic channels", "design": {"channel": "InAlAs2", "host": "Nb", "guest": "Si", "share": 0.3, "nitrogen": 0}, "what": "one periodic stack of amorphous Nb₀.₇Si₀.₃O₂.₃₅ and InAlAs₂(001), with two interfaces", "formula": "Al24In24Nb30As40O113Si13", "method": "A stack is periodic, with two abrupt interfaces on InAlAs₂(001), and has no native oxide, interlayer, hydrogen or fixed charge. Both of the channel's faces end in Al and In. The insulator has just enough extra anions to take the electrons of the faces' cut bonds. The channel is an unstrained, ordered cell of eight atoms, and not a random alloy. The insulator was melted and quenched between the faces by the learned potential PET-MAD, with every mass set to 25 u, under restraints that keep the channel whole, its back bonds free of anions, the anions apart and the film unpolarised. Then r²SCAN relaxed it for up to about eight steps at one k-point, with the channel's inner planes held, and lined up the two sides by the potentials at their atoms. The insulator's edges are medians over 6 cells of the glass alone, which PET-MAD quenched and r²SCAN relaxed. They are from PBE0 with 1/ε∞ of exact exchange, in one snapshot of PET-MAD's zero-point and 300 K vibrations. The channel's edges are HSE06's at r²SCAN's lattice, with the valence edge raised as spin–orbit coupling raises r²SCAN's. The code is our DFT code, but for the channel's lattice and spin–orbit shift and the glass's ε∞, which are VASP's.", "check_against_measurements": {"summary": "This method failed its check, against internal photoemission from one group on 12 channels and photoemission from seven groups on silicon. Between channels, a change in the insulator's conduction edge over the channel's valence edge was 0.68 eV off (root mean square), where 0.5 was allowed and predicting no change gives 0.70. A change of insulator was 0.69 eV off for electrons, against 0.64, and 0.87 for holes, against 0.92. Without silica, both were about twice as far off as predicting no change. Against internal photoemission, the conduction edges of insulators other than silica lay 0.5 eV too low on silicon, on average, and 0.5 eV too high on germanium. Barriers for holes were 0.7 eV too high on average, and Al₂O₃'s and HfO₂'s on silicon 0.9 to 2.3 eV too high. Nine of the alloy channels weren't compared, SiGe among them. The channel's gap, which the barrier for electrons subtracts, is unchecked, as are the density, the permittivity and the bonds.", "properties": {}}, "caveats": ["The potential feels no long-range field, and it sets where the ions near the interface end up, and so the interface's dipole. Melting eight pairs again in r²SCAN moved their mean barriers by up to 0.7 eV, and the standard errors leave that out.", "A stack has a gap if r²SCAN gives it over 0.3 eV at its one k-point. The others are averaged in, and the mean is unsound if they are the majority.", "By our own rule, a cell is partly crystallised if its cations' strongest Bragg peak is over half a perfect crystal's. Glassy ones have 0.15 to 0.4 of it, and some lie between.", "The hybrid's gaps of these glasses can miss those of real films by about 2 eV either way. Silica's is 9.9 eV against a measured 8.9 (Afanas'ev and Stesmans, 2000)."], "this_stack": {"electron_barrier_ev": 0.623, "hole_barrier_ev": 3.729, "r2scan_gap_at_one_k_point_ev": 1.398}, "mean_of_all_stacks": {"electron_barrier_ev": 0.411, "hole_barrier_ev": 3.941, "percent_with_a_gap": 90.0}, "partly_crystallised": false, "strongest_bragg_peak_of_the_cations": 0.226, "mean_atom_of_the_channel_faces": {"bonds_to_insulator_anions": 2.25, "bonds_to_insulator_cations": 0.062, "bonds_along_the_face": 0.0, "share_with_under_four_bonds": 0.062}, "largest_force_left_ev_angstrom": 0.034, "quench_ps": 14.1, "structure_from_learned_potential": {"lattice_angstrom": [[11.771, 0.0, 0.0], [0.0, 11.771, 0.0], [0.0, 0.0, 34.983]], "sites_fractional": [["Al", 0.0495, 0.0505, 0.4262], ["In", 0.262, 0.2635, 0.4148], ["Al", 0.966, 0.486, 0.4125], ["In", 0.268, 0.7569, 0.4146], ["Al", 0.5216, 0.0111, 0.4247], ["In", 0.7333, 0.2271, 0.4117], ["Al", 0.4969, 0.4951, 0.4312], ["In", 0.7204, 0.7242, 0.412], ["As", 0.111, 0.3791, 0.3762], ["As", 0.3971, 0.1235, 0.3798], ["As", 0.1133, 0.8815, 0.3829], ["As", 0.3961, 0.6155, 0.3788], ["As", 0.6012, 0.3744, 0.3803], ["As", 0.8971, 0.1194, 0.3789], ["As", 0.6075, 0.8787, 0.3767], ["As", 0.8801, 0.6293, 0.3727], ["Al", 1.0, 0.2501, 0.3358], ["In", 0.2531, 0.002, 0.3383], ["Al", 0.0037, 0.7556, 0.3365], ["In", 0.2511, 0.5027, 0.3363], ["Al", 0.4992, 0.2491, 0.3363], ["In", 0.7531, 0.9984, 0.3368], ["Al", 0.4976, 0.7489, 0.3358], ["In", 0.7421, 0.492, 0.3363], ["As", 0.1142, 0.125, 0.2944], ["As", 0.3858, 0.375, 0.2944], ["As", 0.1142, 0.625, 0.2944], ["As", 0.3858, 0.875, 0.2944], ["As", 0.6142, 0.125, 0.2944], ["As", 0.8858, 0.375, 0.2944], ["As", 0.6142, 0.625, 0.2944], ["As", 0.8858, 0.875, 0.2944], ["Al", 0.0, 0.0, 0.2524], ["In", 0.25, 0.25, 0.2524], ["Al", 0.0, 0.5, 0.2524], ["In", 0.25, 0.75, 0.2524], ["Al", 0.5, 0.0, 0.2524], ["In", 0.75, 0.25, 0.2524], ["Al", 0.5, 0.5, 0.2524], ["In", 0.75, 0.75, 0.2524], ["As", 0.1142, 0.375, 0.2103], ["As", 0.3858, 0.125, 0.2103], ["As", 0.1142, 0.875, 0.2103], ["As", 0.3858, 0.625, 0.2103], ["As", 0.6142, 0.375, 0.2103], ["As", 0.8858, 0.125, 0.2103], ["As", 0.6142, 0.875, 0.2103], ["As", 0.8858, 0.625, 0.2103], ["Al", 0.0, 0.25, 0.1682], ["In", 0.25, 0.0, 0.1682], ["Al", 0.0, 0.75, 0.1682], ["In", 0.25, 0.5, 0.1682], ["Al", 0.5, 0.25, 0.1682], ["In", 0.75, 0.0, 0.1682], ["Al", 0.5, 0.75, 0.1682], ["In", 0.75, 0.5, 0.1682], ["As", 0.1142, 0.125, 0.1262], ["As", 0.3858, 0.375, 0.1262], ["As", 0.1142, 0.625, 0.1262], ["As", 0.3858, 0.875, 0.1262], ["As", 0.6142, 0.125, 0.1262], ["As", 0.8858, 0.375, 0.1262], ["As", 0.6142, 0.625, 0.1262], ["As", 0.8858, 0.875, 0.1262], ["Al", 0.9962, 0.9965, 0.0847], ["In", 0.2471, 0.2533, 0.0865], ["Al", 0.9904, 0.5131, 0.0864], ["In", 0.2532, 0.7442, 0.0827], ["Al", 0.5075, 0.9958, 0.0838], ["In", 0.7507, 0.244, 0.0811], ["Al", 0.5025, 0.502, 0.0814], ["In", 0.7428, 0.7538, 0.0811], ["As", 0.105, 0.3843, 0.0501], ["As", 0.3894, 0.1281, 0.0473], ["As", 0.0921, 0.8547, 0.0465], ["As", 0.3977, 0.634, 0.0381], ["As", 0.6164, 0.3732, 0.037], ["As", 0.8837, 0.1084, 0.0385], ["As", 0.6041, 0.8719, 0.0358], ["As", 0.8865, 0.6322, 0.0403], ["Al", 0.9986, 0.2581, 0.0076], ["In", 0.2354, 0.9971, 0.0203], ["Al", 0.9964, 0.7372, 0.9842], ["In", 0.2649, 0.4828, 0.0104], ["Al", 0.4793, 0.2565, 0.999], ["In", 0.7568, 0.9666, 0.9897], ["Al", 0.4597, 0.7915, 0.979], ["In", 0.7943, 0.4682, 0.0007], ["Nb", 0.646, 0.1538, 0.5018], ["O", 0.0992, 0.8363, 0.6856], ["Nb", 0.107, 0.3852, 0.5994], ["Si", 0.1429, 0.7358, 0.7959], ["O", 0.5375, 0.1688, 0.9624], ["Nb", 0.6211, 0.4742, 0.8371], ["O", 0.1428, 0.9108, 0.5324], ["O", 0.9778, 0.2753, 0.5868], ["O", 0.8988, 0.8291, 0.5339], ["Nb", 0.8654, 0.1877, 0.6787], ["O", 0.1528, 0.0835, 0.838], ["Nb", 0.3256, 0.9522, 0.6594], ["Nb", 0.254, 0.8338, 0.9415], ["O", 0.369, 0.353, 0.9124], ["Nb", 0.4022, 0.6534, 0.8101], ["O", 0.7458, 0.6206, 0.7304], ["O", 0.3914, 0.8637, 0.5262], ["O", 0.6534, 0.6913, 0.6332], ["O", 0.8525, 0.7988, 0.6812], ["O", 0.7747, 0.6688, 0.5076], ["O", 0.0252, 0.1622, 0.6752], ["O", 0.3869, 0.1082, 0.6488], ["O", 0.5534, 0.9347, 0.8842], ["O", 0.9389, 0.9435, 0.7396], ["O", 0.4486, 0.2447, 0.5908], ["Nb", 0.663, 0.6442, 0.9251], ["O", 0.7157, 0.4587, 0.4914], ["O", 0.6214, 0.5969, 0.4387], ["Nb", 0.3969, 0.2838, 0.8677], ["O", 0.3416, 0.8069, 0.6905], ["Si", 0.4817, 0.4675, 0.6552], ["O", 0.5935, 0.4713, 0.6279], ["O", 0.1052, 0.7901, 0.9528], ["O", 0.3319, 0.7385, 0.4672], ["O", 0.3703, 0.4562, 0.6277], ["Si", 0.0271, 0.2709, 0.7558], ["O", 0.766, 0.2995, 0.9106], ["O", 0.2998, 0.9588, 0.9089], ["Nb", 0.4216, 0.1742, 0.5452], ["O", 0.4759, 0.8941, 0.6456], ["Nb", 0.2089, 0.9405, 0.8584], ["O", 0.2346, 0.2571, 0.6747], ["O", 0.363, 0.725, 0.9415], ["O", 0.753, 0.016, 0.5019], ["O", 0.6147, 0.5779, 0.5546], ["O", 0.9863, 0.4226, 0.9179], ["Si", 0.8598, 0.0517, 0.7477], ["O", 0.052, 0.742, 0.7625], ["Nb", 0.4537, 0.0645, 0.9331], ["Nb", 0.2644, 0.8931, 0.5581], ["Si", 0.6919, 0.9129, 0.8939], ["O", 0.4728, 0.3354, 0.672], ["Nb", 0.9055, 0.2796, 0.9218], ["O", 0.6085, 0.7651, 0.7019], ["O", 0.5278, 0.3391, 0.8456], ["O", 0.2537, 0.7253, 0.5694], ["O", 0.7269, 0.8325, 0.7827], ["O", 0.9787, 0.9949, 0.4652], ["O", 0.7513, 0.2075, 0.5447], ["O", 0.4144, 0.6794, 0.6214], ["O", 0.2668, 0.6895, 0.782], ["O", 0.1027, 0.4169, 0.5475], ["O", 0.5468, 0.7405, 0.4938], ["O", 0.4834, 0.5759, 0.6832], ["Nb", 0.8628, 0.9158, 0.4889], ["Nb", 0.6957, 0.5637, 0.5998], ["Nb", 0.0108, 0.9757, 0.9413], ["O", 0.6132, 0.1102, 0.4465], ["Si", 0.0731, 0.5135, 0.9365], ["O", 0.7469, 0.4074, 0.8285], ["O", 0.9906, 0.628, 0.5291], ["O", 0.537, 0.2653, 0.5077], ["O", 0.2675, 0.2968, 0.8363], ["O", 0.1813, 0.445, 0.9563], ["Nb", 0.8223, 0.2713, 0.5858], ["O", 0.8266, 0.6523, 0.5801], ["O", 0.8529, 0.4048, 0.4303], ["O", 0.3205, 0.8619, 0.9917], ["O", 0.1194, 0.2316, 0.9792], ["Nb", 0.0485, 0.5027, 0.5034], ["O", 0.4712, 0.5168, 0.8065], ["Nb", 0.3486, 0.4275, 0.4994], ["O", 0.9984, 0.3869, 0.7323], ["O", 0.4924, 0.71, 0.7647], ["O", 0.7672, 0.5588, 0.9491], ["O", 0.9367, 0.1157, 0.9409], ["O", 0.668, 0.6124, 0.8063], ["O", 0.4825, 0.7698, 0.8389], ["Nb", 0.24, 0.2783, 0.9486], ["Si", 0.8724, 0.6954, 0.5397], ["O", 0.0257, 0.5478, 0.4526], ["O", 0.7538, 0.9399, 0.8526], ["O", 0.2119, 0.7821, 0.8827], ["O", 0.2184, 0.0403, 0.6913], ["O", 0.7669, 0.2513, 0.4713], ["O", 0.4925, 0.9299, 0.9564], ["Si", 0.4892, 0.9076, 0.8428], ["O", 0.4413, 0.1363, 0.8824], ["O", 0.4576, 0.9207, 0.4561], ["Nb", 0.1137, 0.2315, 0.8473], ["Nb", 0.3121, 0.5933, 0.5911], ["O", 0.1418, 0.003, 0.9665], ["O", 0.9736, 0.2317, 0.8723], ["O", 0.1017, 0.6576, 0.8316], ["Si", 0.4315, 0.8165, 0.4851], ["O", 0.32, 0.0618, 0.5559], ["Nb", 0.6488, 0.703, 0.7646], ["O", 0.4875, 0.5103, 0.4836], ["O", 0.323, 0.1357, 0.9533], ["O", 0.9836, 0.6196, 0.702], ["Si", 0.1872, 0.6514, 0.8681], ["Si", 0.8147, 0.381, 0.4745], ["O", 0.7876, 0.077, 0.7077], ["Nb", 0.3621, 0.2623, 0.6406], ["O", 0.9286, 0.3932, 0.501], ["O", 0.8057, 0.8279, 0.4514], ["O", 0.0655, 0.9534, 0.8923], ["O", 0.9115, 0.8648, 0.9699], ["O", 0.0136, 0.596, 0.9671], ["O", 0.3565, 0.3363, 0.9884], ["O", 0.0521, 0.29, 0.8006], ["O", 0.8946, 0.327, 0.9799], ["O", 0.6058, 0.5495, 0.886], ["O", 0.7977, 0.1769, 0.6297], ["Nb", 0.6301, 0.6015, 0.498], ["Si", 0.7093, 0.9471, 0.8085], ["O", 0.1708, 0.5338, 0.6073], ["O", 0.3085, 0.6055, 0.8531], ["Si", 0.1556, 0.1615, 0.6949], ["O", 0.9226, 0.1781, 0.7488], ["O", 0.8083, 0.5483, 0.6592], ["O", 0.0205, 0.4215, 0.6485], ["O", 0.3629, 0.5111, 0.5478], ["O", 0.1366, 0.2046, 0.7383], ["O", 0.8282, 0.3321, 0.6887], ["O", 0.5717, 0.698, 0.9628], ["O", 0.3612, 0.954, 0.8383], ["O", 0.7815, 0.42, 0.5893], ["O", 0.5719, 0.9652, 0.8107], ["Nb", 0.7444, 0.6882, 0.6798], ["Nb", 0.4712, 0.7445, 0.6688], ["O", 0.1589, 0.8631, 0.8147], ["O", 0.2496, 0.9219, 0.6161], ["O", 0.5456, 0.0692, 0.5331], ["O", 0.2269, 0.2915, 0.6031], ["O", 0.7787, 0.0427, 0.7849], ["O", 0.3206, 0.281, 0.5171], ["O", 0.7279, 0.9851, 0.9303], ["O", 0.1742, 0.2465, 0.9013], ["Nb", 0.9388, 0.4763, 0.6889], ["O", 0.1302, 0.5817, 0.9014], ["Nb", 0.9917, 0.7979, 0.7152], ["O", 0.2097, 0.4922, 0.4887], ["O", 0.7184, 0.7772, 0.901], ["O", 0.3741, 0.3905, 0.4428], ["O", 0.1521, 0.145, 0.4353]]}, "structure_after_r2scan": {"lattice_angstrom": [[11.771, 0.0, 0.0], [0.0, 11.771, 0.0], [0.0, 0.0, 34.983]], "sites_fractional": [["Al", 0.0509, 0.0501, 0.4269], ["In", 0.2615, 0.2624, 0.4154], ["Al", 0.9667, 0.4889, 0.4122], ["In", 0.2676, 0.7572, 0.4159], ["Al", 0.522, 0.0126, 0.424], ["In", 0.7379, 0.23, 0.411], ["Al", 0.4985, 0.4979, 0.4309], ["In", 0.7242, 0.7284, 0.4116], ["As", 0.1119, 0.3798, 0.3772], ["As", 0.3972, 0.1252, 0.3798], ["As", 0.1138, 0.8809, 0.384], ["As", 0.396, 0.6184, 0.3795], ["As", 0.6029, 0.3751, 0.3806], ["As", 0.8996, 0.1201, 0.3792], ["As", 0.6084, 0.8803, 0.3766], ["As", 0.881, 0.6313, 0.3726], ["Al", 0.0012, 0.2513, 0.3358], ["In", 0.253, 0.0012, 0.3384], ["Al", 0.0052, 0.7567, 0.3361], ["In", 0.2519, 0.5034, 0.3365], ["Al", 0.4999, 0.2503, 0.3361], ["In", 0.7549, 0.0002, 0.3366], ["Al", 0.4983, 0.7498, 0.3357], ["In", 0.7432, 0.4933, 0.3362], ["As", 0.1142, 0.125, 0.2944], ["As", 0.3858, 0.375, 0.2944], ["As", 0.1142, 0.625, 0.2944], ["As", 0.3858, 0.875, 0.2944], ["As", 0.6142, 0.125, 0.2944], ["As", 0.8858, 0.375, 0.2944], ["As", 0.6142, 0.625, 0.2944], ["As", 0.8858, 0.875, 0.2944], ["Al", 0.0, 0.0, 0.2524], ["In", 0.25, 0.25, 0.2524], ["Al", 0.0, 0.5, 0.2524], ["In", 0.25, 0.75, 0.2524], ["Al", 0.5, 0.0, 0.2524], ["In", 0.75, 0.25, 0.2524], ["Al", 0.5, 0.5, 0.2524], ["In", 0.75, 0.75, 0.2524], ["As", 0.1142, 0.375, 0.2103], ["As", 0.3858, 0.125, 0.2103], ["As", 0.1142, 0.875, 0.2103], ["As", 0.3858, 0.625, 0.2103], ["As", 0.6142, 0.375, 0.2103], ["As", 0.8858, 0.125, 0.2103], ["As", 0.6142, 0.875, 0.2103], ["As", 0.8858, 0.625, 0.2103], ["Al", 0.0, 0.25, 0.1682], ["In", 0.25, 0.0, 0.1682], ["Al", 0.0, 0.75, 0.1682], ["In", 0.25, 0.5, 0.1682], ["Al", 0.5, 0.25, 0.1682], ["In", 0.75, 0.0, 0.1682], ["Al", 0.5, 0.75, 0.1682], ["In", 0.75, 0.5, 0.1682], ["As", 0.1142, 0.125, 0.1262], ["As", 0.3858, 0.375, 0.1262], ["As", 0.1142, 0.625, 0.1262], ["As", 0.3858, 0.875, 0.1262], ["As", 0.6142, 0.125, 0.1262], ["As", 0.8858, 0.375, 0.1262], ["As", 0.6142, 0.625, 0.1262], ["As", 0.8858, 0.875, 0.1262], ["Al", 0.9969, 0.9956, 0.0843], ["In", 0.2489, 0.2515, 0.0872], ["Al", 0.9914, 0.512, 0.0862], ["In", 0.2551, 0.7424, 0.0832], ["Al", 0.5091, 0.9936, 0.0838], ["In", 0.7516, 0.2445, 0.0816], ["Al", 0.5033, 0.5018, 0.0816], ["In", 0.7434, 0.7536, 0.0812], ["As", 0.1092, 0.3838, 0.0502], ["As", 0.3904, 0.1263, 0.0481], ["As", 0.0931, 0.8512, 0.0462], ["As", 0.4022, 0.6375, 0.0378], ["As", 0.6172, 0.3733, 0.0373], ["As", 0.8859, 0.1115, 0.0384], ["As", 0.6055, 0.8712, 0.0348], ["As", 0.8901, 0.6355, 0.0405], ["Al", 0.0002, 0.2631, 0.0077], ["In", 0.2364, 0.9968, 0.0208], ["Al", 0.0045, 0.7479, 0.9852], ["In", 0.267, 0.4869, 0.0116], ["Al", 0.4796, 0.2533, 0.0006], ["In", 0.7597, 0.9723, 0.9898], ["Al", 0.4588, 0.7923, 0.9778], ["In", 0.7911, 0.4747, 0.0016], ["Nb", 0.6479, 0.155, 0.5004], ["O", 0.105, 0.8364, 0.6872], ["Nb", 0.1119, 0.3869, 0.5982], ["Si", 0.1434, 0.7447, 0.7966], ["O", 0.5413, 0.1705, 0.9634], ["Nb", 0.6138, 0.4757, 0.8349], ["O", 0.1504, 0.9118, 0.5313], ["O", 0.9825, 0.2792, 0.5858], ["O", 0.9012, 0.8309, 0.534], ["Nb", 0.8686, 0.1888, 0.6778], ["O", 0.1664, 0.097, 0.8368], ["Nb", 0.3333, 0.9567, 0.6587], ["Nb", 0.2557, 0.841, 0.9404], ["O", 0.3766, 0.369, 0.9172], ["Nb", 0.4042, 0.6622, 0.8091], ["O", 0.7511, 0.6245, 0.7295], ["O", 0.399, 0.8683, 0.5265], ["O", 0.6552, 0.6925, 0.6332], ["O", 0.8578, 0.8007, 0.6802], ["O", 0.7783, 0.6672, 0.5075], ["O", 0.0284, 0.1636, 0.6736], ["O", 0.3935, 0.1123, 0.6489], ["O", 0.5546, 0.9432, 0.8834], ["O", 0.9402, 0.9457, 0.7386], ["O", 0.4541, 0.2487, 0.5907], ["Nb", 0.6666, 0.6477, 0.924], ["O", 0.7162, 0.4584, 0.4909], ["O", 0.6251, 0.5992, 0.4388], ["Nb", 0.3827, 0.2966, 0.8721], ["O", 0.3495, 0.8121, 0.6893], ["Si", 0.4842, 0.4717, 0.6552], ["O", 0.5957, 0.4737, 0.6279], ["O", 0.1037, 0.8036, 0.9503], ["O", 0.3354, 0.7398, 0.4686], ["O", 0.3728, 0.4598, 0.6277], ["Si", 0.0296, 0.2703, 0.754], ["O", 0.7764, 0.3099, 0.9094], ["O", 0.2999, 0.9689, 0.9086], ["Nb", 0.4249, 0.1783, 0.5449], ["O", 0.4837, 0.8971, 0.6443], ["Nb", 0.2102, 0.9516, 0.8581], ["O", 0.2377, 0.2591, 0.6738], ["O", 0.3617, 0.7293, 0.9403], ["O", 0.7518, 0.0168, 0.5021], ["O", 0.6164, 0.5794, 0.5542], ["O", 0.992, 0.4336, 0.9216], ["Si", 0.8603, 0.0536, 0.7461], ["O", 0.0511, 0.7446, 0.7635], ["Nb", 0.4562, 0.07, 0.9333], ["Nb", 0.2711, 0.8975, 0.5576], ["Si", 0.6925, 0.9192, 0.8934], ["O", 0.4741, 0.3403, 0.6725], ["Nb", 0.9121, 0.2886, 0.9245], ["O", 0.6148, 0.7676, 0.7012], ["O", 0.5098, 0.3537, 0.8482], ["O", 0.2605, 0.7289, 0.5693], ["O", 0.7315, 0.836, 0.7835], ["O", 0.9806, 0.9974, 0.4666], ["O", 0.7535, 0.2095, 0.544], ["O", 0.4195, 0.6806, 0.621], ["O", 0.2686, 0.7025, 0.7822], ["O", 0.108, 0.4188, 0.5467], ["O", 0.5514, 0.7437, 0.4937], ["O", 0.488, 0.5795, 0.6835], ["Nb", 0.864, 0.9182, 0.4892], ["Nb", 0.6971, 0.5649, 0.5988], ["Nb", 0.012, 0.982, 0.941], ["O", 0.6135, 0.1121, 0.4462], ["Si", 0.0834, 0.5223, 0.9382], ["O", 0.7271, 0.3957, 0.8211], ["O", 0.9932, 0.6287, 0.5301], ["O", 0.5398, 0.2682, 0.5076], ["O", 0.2594, 0.3314, 0.837], ["O", 0.1909, 0.4504, 0.9567], ["Nb", 0.8267, 0.2734, 0.5843], ["O", 0.8274, 0.6563, 0.5804], ["O", 0.8551, 0.406, 0.4302], ["O", 0.319, 0.8631, 0.9911], ["O", 0.1122, 0.2421, 0.9744], ["Nb", 0.0492, 0.5051, 0.5028], ["O", 0.4702, 0.5245, 0.8034], ["Nb", 0.3496, 0.4289, 0.498], ["O", 0.0045, 0.3875, 0.7308], ["O", 0.4976, 0.7199, 0.7641], ["O", 0.7722, 0.5692, 0.95], ["O", 0.935, 0.1209, 0.9407], ["O", 0.6688, 0.6147, 0.8047], ["O", 0.4858, 0.7764, 0.8383], ["Nb", 0.2465, 0.2814, 0.9498], ["Si", 0.8747, 0.6973, 0.5397], ["O", 0.0236, 0.5522, 0.4529], ["O", 0.7559, 0.9476, 0.8524], ["O", 0.216, 0.7903, 0.8822], ["O", 0.2215, 0.0417, 0.6896], ["O", 0.7703, 0.2518, 0.4711], ["O", 0.4893, 0.9324, 0.9558], ["Si", 0.4914, 0.9143, 0.8421], ["O", 0.4373, 0.149, 0.8843], ["O", 0.4587, 0.923, 0.4559], ["Nb", 0.1227, 0.2453, 0.8457], ["Nb", 0.3154, 0.5953, 0.5901], ["O", 0.1387, 0.0121, 0.9677], ["O", 0.9963, 0.2491, 0.8762], ["O", 0.1065, 0.6639, 0.8322], ["Si", 0.4358, 0.819, 0.4851], ["O", 0.323, 0.0663, 0.5564], ["Nb", 0.6533, 0.708, 0.764], ["O", 0.4885, 0.5142, 0.4834], ["O", 0.3273, 0.1374, 0.9569], ["O", 0.9855, 0.6204, 0.7017], ["Si", 0.1932, 0.6588, 0.8684], ["Si", 0.8167, 0.382, 0.4742], ["O", 0.788, 0.078, 0.7062], ["Nb", 0.3664, 0.2664, 0.6401], ["O", 0.9295, 0.3955, 0.5014], ["O", 0.8091, 0.8285, 0.4521], ["O", 0.0711, 0.9647, 0.8916], ["O", 0.914, 0.8725, 0.9705], ["O", 0.0325, 0.6067, 0.9699], ["O", 0.3562, 0.3347, 0.991], ["O", 0.0485, 0.2872, 0.799], ["O", 0.8916, 0.3314, 0.9815], ["O", 0.618, 0.5503, 0.8844], ["O", 0.8034, 0.1805, 0.6285], ["Nb", 0.6332, 0.6031, 0.4964], ["Si", 0.7124, 0.9525, 0.8082], ["O", 0.1743, 0.5366, 0.6066], ["O", 0.3143, 0.6134, 0.8528], ["Si", 0.1584, 0.1627, 0.6934], ["O", 0.9244, 0.1795, 0.7457], ["O", 0.8113, 0.549, 0.6583], ["O", 0.0237, 0.4249, 0.6475], ["O", 0.3635, 0.5127, 0.5471], ["O", 0.1393, 0.2035, 0.7371], ["O", 0.8324, 0.3334, 0.6884], ["O", 0.5696, 0.6984, 0.9606], ["O", 0.3635, 0.9599, 0.8378], ["O", 0.7835, 0.4217, 0.5889], ["O", 0.575, 0.9703, 0.8098], ["Nb", 0.75, 0.6893, 0.6789], ["Nb", 0.4787, 0.7477, 0.6673], ["O", 0.1554, 0.8727, 0.8149], ["O", 0.2564, 0.9247, 0.6158], ["O", 0.5461, 0.0725, 0.5328], ["O", 0.2331, 0.2941, 0.6023], ["O", 0.7812, 0.0474, 0.7838], ["O", 0.3229, 0.2824, 0.5159], ["O", 0.7272, 0.9904, 0.9301], ["O", 0.2114, 0.2404, 0.899], ["Nb", 0.942, 0.4772, 0.688], ["O", 0.1384, 0.5878, 0.902], ["Nb", 0.9941, 0.799, 0.7154], ["O", 0.2096, 0.4922, 0.487], ["O", 0.717, 0.7834, 0.9003], ["O", 0.377, 0.3925, 0.4428], ["O", 0.1544, 0.1436, 0.4369]]}, "definitions": "The barrier for holes is the channel's valence edge less the insulator's, and that for electrons is the insulator's conduction edge less the channel's. By our own rule, the glass's valence edge passes over one filled level for every 20 anions, which in oxides usually puts it 0.2 to 0.7 eV under the highest, and with nitrogen can put it further. Its conduction edge passes over up to as many empty levels that are spread over fewer than ten atoms.", "run_times": ["r²SCAN and HSE06 on the channel's crystal in our DFT code (8 atoms): 322 s on 16 vCPUs (Intel Xeon).", "melt, quench and vibrations of the glass with PET-MAD, 6 runs (104 atoms): 1,826 to 2,383 s each on 4 vCPUs (AMD EPYC, Intel Xeon).", "r²SCAN relaxation of the glass in our DFT code, 6 runs (104 atoms): 190 to 416 s each on 16 vCPUs (AMD EPYC).", "levels of the glass in our DFT code, once with HSE06 and twice with dielectric-dependent PBE0, 6 runs (104 atoms): 345 to 528 s each on 16 vCPUs (AMD EPYC).", "melt and quench of the insulator on the channel with PET-MAD, 10 runs (244 atoms): 637 to 1,493 s each on 16 vCPUs (AMD EPYC, Intel Xeon).", "r²SCAN relaxation of the stack in our DFT code, 10 runs (244 atoms): 249 to 1,093 s each on 16 vCPUs (AMD EPYC, Intel Xeon)."]}